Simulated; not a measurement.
{"formula": "Y2Pd3GaSi4", "space_group": "P-4m2", "property": "Bader charges", "method": {"name": "r²SCAN, with Bader's analysis of the density", "program": "our DFT code", "known_error": "In our tests on over 100 crystals, our DFT code's and VASP's mean charges of an element differed by 0.01 e in the median, and by about 0.3 e at most, in perchlorates, where our DFT code's match a calculation with all the electrons."}, "notes": ["Sites are numbered by element in the order of the structure's list, and are given only where an element's atoms differ by 0.05 e or more.", "A Bader charge is not an oxidation state: in a salt it's usually smaller, and in an alloy it also counts how the atoms share the space.", "Our own script averages the atoms' charges, and gives any maximum of the density on a bond between two like atoms of a non-metal or metalloid to those atoms.", "Electrons between the atoms, as in an electride, count as an atom's unless the density has a maximum there."], "structure": {"cell": {"a": 4.027, "c": 10.565}, "sites": [["Y", "2g", 0, 0.5, 0.2486], ["Pd", "1a", 0, 0, 0], ["Pd", "2g", 0, 0.5, 0.6309], ["Ga", "1b", 0.5, 0.5, 0], ["Si", "1c", 0.5, 0.5, 0.5], ["Si", "1d", 0, 0, 0.5], ["Si", "2g", 0, 0.5, 0.8566]], "relaxed_in": "r²SCAN", "starting_structure": "a calculated one from the Alexandria database"}, "values": {"mean_charges_e": {"Y": 1.75, "Pd": -1.24, "Ga": 0.12, "Si": 0.03}, "charges_of_unlike_sites_e": {"Pd1": -0.91, "Pd2": -1.41, "Si1": 0.4, "Si2": 0.41, "Si3": -0.35}, "mean_basin_volumes_Å3": {"Y": 15.2, "Pd": 20.6, "Ga": 15.2, "Si": 15.9}}, "ground_state": {"method": "r²SCAN", "program": "our DFT code", "energy_above_hull_meV_per_atom": 33, "magnetic_order": "none"}, "run_times": {"this_property": ["Our DFT code, r²SCAN single point with Bader charges (10 atoms, 486 k-points): 39 s on 4 vCPUs (AMD EPYC)."]}}